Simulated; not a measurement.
{"formula": "Li2SnSe3·7H2O", "space_group": "P-1", "property": "orbital make-up of the electronic states", "method": {"name": "r²SCAN+rVV10, with Löwdin's projections of the states", "program": "our DFT code", "known_error": "In our tests on 61 crystals, our DFT code and VASP agreed within 0.05 eV on a centre and 1 point on a share nine times in ten, but another choice of orbitals often changes a share by 10 to 60% of itself, and typically moves a centre by 0.1 eV, or by 0.3 for an early metal's d and 0.7 for a metal's p."}, "notes": ["Our DFT code projects the states on free atoms' orbitals, made orthogonal by Löwdin's method, and our own script averages over energy, so counts and shares are approximate.", "A shell's centre is the mean energy of the middle 80% of its filled states, over all its element's atoms, and its marks are the means around their 10% and 90% points. Its count includes its share of the bonds, so a formally empty shell has one too.", "Energies are from the valence-band top, and states are counted down to −12 eV, or −17 for Sn 5s. A shell may have gaps between its marks, so its centre is a mean and needn't be a level. Weight in a distant band can pull a mark far out, and the centre too.", "The shares of the highest filled and the lowest empty state are means over any states that are degenerate with them. Those within 0.3 eV can differ, since a flatter band nearby can outweigh that state.", "The rest of the states lies in shells that aren't named, such as most elements' outer s, or in no orbital, as between the atoms. Most metals' empty p shells aren't projected on, so their neighbours' counts and shares take in part of that weight.", "These states are calculated without spin–orbit coupling, which would split Se 4p and Sn 5p.", "The remaining notes are on the crystal's structure and ground state.", "In a crystal of molecules, the gap in r²SCAN+rVV10 was typically 35 to 45% narrower than by G₀W₀ in our tests."], "caution": "Some of these results are doubtful; see the notes after them.", "values": {"filled_shells": {"Sn 5s": {"electrons_per_atom": 1.3, "centre_eV": -7.32, "lower_mark_eV": -12.8, "upper_mark_eV": -5.3}, "Sn 5p": {"electrons_per_atom": 2.0, "centre_eV": -3.98, "lower_mark_eV": -11.7, "upper_mark_eV": -1.5}, "O 2p": {"electrons_per_atom": 5.1, "centre_eV": -5.2, "lower_mark_eV": -8.6, "upper_mark_eV": -2.6}, "H 1s": {"electrons_per_atom": 0.4, "centre_eV": -7.93, "lower_mark_eV": -8.9, "upper_mark_eV": -4.2}, "Se 4p": {"electrons_per_atom": 4.7, "centre_eV": -1.15, "lower_mark_eV": -3.9, "upper_mark_eV": -0.2}}, "shares_within_0.3_eV_of_the_valence_band_top_percent": {"Se 4p": 91, "O 2p": 4, "H 1s": 2, "Sn 5p": 1, "the rest": 2}, "shares_within_0.3_eV_of_the_conduction_band_bottom_percent": {"Se 4p": 53, "Sn 5s": 34, "Sn 5p": 3, "H 1s": 1, "O 2p": 1, "the rest": 8}, "shares_of_the_highest_filled_state_percent": {"Se 4p": 93, "O 2p": 3, "H 1s": 2, "the rest": 2}, "shares_of_the_lowest_empty_state_percent": {"Se 4p": 55, "Sn 5s": 35, "Sn 5p": 2, "H 1s": 1, "O 2p": 1, "the rest": 6}}, "structure": {"cell": {"a": 7.186, "b": 9.456, "c": 10.47, "alpha": 77.21, "beta": 70.81, "gamma": 74.39}, "sites": [["Li", "2i", 0.06, 0.2595, 0.1321], ["Li", "2i", 0.3041, 0.9213, 0.7807], ["Sn", "2i", 0.4022, 0.6222, 0.3768], ["O", "2i", 0.0756, 0.3254, 0.94], ["O", "2i", 0.1067, 0.4184, 0.2021], ["O", "2i", 0.1092, 0.1012, 0.7925], ["O", "2i", 0.2053, 0.7601, 0.7502], ["O", "2i", 0.2532, 0.0726, 0.1369], ["O", "2i", 0.3633, 0.8757, 0.9548], ["O", "2i", 0.4464, 0.0962, 0.3618], ["H", "2i", 0.0132, 0.5873, 0.0951], ["H", "2i", 0.018, 0.4437, 0.2907], ["H", "2i", 0.0413, 0.1425, 0.7216], ["H", "2i", 0.0918, 0.1818, 0.8426], ["H", "2i", 0.2074, 0.3545, 0.905], ["H", "2i", 0.2366, 0.4406, 0.1939], ["H", "2i", 0.2267, 0.0103, 0.2268], ["H", "2i", 0.2058, 0.777, 0.6536], ["H", "2i", 0.3015, 0.6662, 0.7652], ["H", "2i", 0.2991, 0.9446, 0.0227], ["H", "2i", 0.3897, 0.0899, 0.1171], ["H", "2i", 0.362, 0.0231, 0.4026], ["H", "2i", 0.388, 0.7773, 0.0087], ["H", "2i", 0.3903, 0.1752, 0.4179], ["Se", "2i", 0.1478, 0.8497, 0.438], ["Se", "2i", 0.2787, 0.3981, 0.5477], ["Se", "2i", 0.4918, 0.446, 0.8572]], "relaxed_in": "r²SCAN+rVV10", "starting_structure": "a measured one from the Crystallography Open Database"}, "ground_state": {"method": "r²SCAN+rVV10", "program": "our DFT code", "energy_above_hull_meV_per_atom": 0, "magnetic_order": "none"}, "notes_on_the_results": {"notes": ["What a shell has below the lowest energy that is counted, as in the 2s bands of N, O and F, is left out, so its count can be short. That limit may run through a band here, so the marks and centres of Sn 5p may depend on it."]}, "run_times": {"this_property": ["Our DFT code, r²SCAN+rVV10 single point with density of states (54 atoms, 36 k-points, 324-point k-mesh for the density of states): 1.9 min on 16 vCPUs (AMD EPYC)."]}}